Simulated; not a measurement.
{"formula": "TaRuBe", "space_group": "P-62m", "property": "relaxed structure and formation energy", "method": {"name": "r²SCAN", "program": "dft", "known_error": "On alloys and other crystals with few anions or none in our tests, it missed measured formation enthalpies by 0.05 eV per atom and volumes by 1.5% on average. Its competing phases and elements may have used any of our builds. Put on one zero, their energies agreed within 0.13 meV per atom in nine of ten, but about one magnetic run in fifty ended in another state."}, "notes": ["A learned potential took the relaxation's first steps, and DFT finished it. No distortion of lower symmetry was looked for, except any that an order of spins or orbitals brings, so the crystal may be unstable against one.", "The values with spin–orbit coupling rest on a further run, with no atom moved. All the others leave it out.", "The hull is built from a list of measured and predicted phases of these elements, in the same method. Most of those were relaxed by a learned potential and then loosely by DFT, which in a few left the potential's cell as it was.", "In our tests the cohesive energies of 22 transition metals missed by 0.4 eV per atom on average, and a compound carries its elements' errors in proportion.", "The states at the Fermi level are averaged over about 0.1 eV.", "A label such as Be1 counts that element's sites, in the structure's order.", "The formation energy is relative to bcc Ta, hcp Ru and hcp Be."], "values": {"formation_energy_eV_per_atom": -0.547, "energy_above_hull_meV_per_atom": 0, "cohesive_energy_eV_per_atom": 6.56, "band_gap_eV": 0.0, "states_at_fermi_level_per_eV_per_atom": 0.19, "unenhanced_sommerfeld_coefficient_mJ_per_K2_per_mol_of_atoms": 0.45, "density_g_per_cm3": 12.49, "volume_Å3_per_atom": 12.9, "magnetic_order": "none", "formation_energy_with_spin_orbit_eV_per_atom": -0.551, "band_gap_with_spin_orbit_eV": 0.0, "states_at_fermi_level_with_spin_orbit_per_eV_per_atom": 0.19, "dimensions_of_bonding": 3, "is_polar": false, "nearest_neighbours_Å": {"Ru–Be": 2.29, "Ta–Be": 2.53}, "neighbours": {"Ta": "5 Be (4 at 2.53 and 1 at 2.67 Å), 6 Ru (2 at 2.70 and 4 at 2.81 Å) and 2 Ta at 3.13 Å", "Ru": "4 Be (2 at 2.29 and 2 at 2.48 Å), 6 Ta (2 at 2.70 and 4 at 2.81 Å) and 4 Ru (2 at 2.89 and 2 at 3.13 Å)", "Be1": "6 Ru at 2.29 Å and 3 Ta at 2.67 Å", "Be2": "3 Ru at 2.48 Å and 6 Ta at 2.53 Å"}, "shortest_distances_of_other_pairs_Å": {"Be–Be": 3.13}, "lowest_mixture_of_other_formulas": [{"formula": "Ta3Ru5Be2", "space_group": "P4/mbm", "share_of_atoms": 0.455, "formation_energy_eV_per_atom": -0.5, "structure_is_from": "Alexandria"}, {"formula": "Ta2RuBe2", "space_group": "P4/mbm", "share_of_atoms": 0.455, "formation_energy_eV_per_atom": -0.446, "structure_is_from": "OQMD"}, {"formula": "TaRuBe4", "space_group": "F-43m", "share_of_atoms": 0.091, "formation_energy_eV_per_atom": -0.45, "structure_is_from": "Alexandria"}], "energy_above_that_mixture_meV_per_atom": -76}, "structure": {"cell": {"a": 6.542, "c": 3.132}, "sites": [["Ta", "3f", 0.4082, 0, 0], ["Ru", "3g", 0.7452, 0, 0.5], ["Be", "1a", 0, 0, 0], ["Be", "2d", "1/3", "2/3", 0.5]], "relaxed_in": "r²SCAN", "before_relaxation": {"source": "a guess, made by putting other elements into another crystal's structure, and relaxing or resizing it with learned potentials", "space_group": "P-62m", "cell": {"a": 6.555, "c": 3.12}, "sites": [["Ta", "3f", 0.4089, 0, 0], ["Ru", "3g", 0.7455, 0, 0.5], ["Be", "1a", 0, 0, 0], ["Be", "2d", "1/3", "2/3", 0.5]]}}, "notes_on_the_results": {"notes": ["Another structure of this formula, one from Alexandria in space group Pmma, lies 14 meV per atom above the crystal.", "The relaxed crystal is itself among the listed phases, one built by analogy with a form of TaRuSi.", "No lower state came from starting with parallel spins."]}, "run_times": {"relaxation_and_ground_state": ["The learned potential PET-MAD, first guess at the structure, which DFT may not use (9 atoms): 10 s on 4 vCPUs (AMD EPYC).", "r²SCAN single point, 5 runs (9 atoms): from 5 s (396 k-points, light settings) to 23 s (396 k-points, spin-polarised, light settings) on 4 vCPUs, summing to 71 s.", "r²SCAN relaxation (9 atoms, 432 k-points, 5 steps): 18 s on 4 vCPUs (AMD EPYC).", "r²SCAN single point with band energies (9 atoms, 468 k-points, bands at 172 k-points): 23 s on 4 vCPUs (AMD EPYC).", "r²SCAN single point with density of states (9 atoms, 225 k-points, 1,800-point k-mesh for the density of states): 21 s on 4 vCPUs (Intel Xeon).", "r²SCAN+SOC single point with density of states (9 atoms, 225 k-points, 1,800-point k-mesh for the density of states): 17 s on 16 vCPUs (Intel Xeon).", "Together these used 14 vCPU-minutes."]}}